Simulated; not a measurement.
{"formula": "CsPu3F10", "space_group": "C2/m", "property": "Bader charges", "method": {"name": "r²SCAN+U (U = 1 eV on Pu), with Bader's analysis of the density", "program": "our DFT code", "known_error": "In our tests on over 100 crystals, our DFT code's and VASP's mean charges of an element differed by 0.01 e in the median, and by about 0.3 e at most, in perchlorates, where our DFT code's match a calculation with all the electrons."}, "notes": ["A Bader charge is not an oxidation state: in a salt it's usually smaller, and in an alloy it also counts how the atoms share the space.", "Our own script averages the atoms' charges, and gives any maximum of the density on a bond between two like atoms of a non-metal or metalloid to those atoms.", "The values leave out spin–orbit coupling.", "The remaining notes are on the crystal's structure and ground state.", "An order of f orbitals can distort a crystal far more here than it really does.", "With spin–orbit coupling a gap in r²SCAN+U is usually too narrow, so it needn't be nearer the real one than the gap without.", "r²SCAN+U can choose the wrong magnetic order, or give one to a crystal that really has none."], "caution": "The crystal's structure or ground state is in some doubt; see the notes after the results.", "values": {"mean_charges_e": {"Cs": 0.93, "Pu": 2.36, "F": -0.8}, "mean_basin_volumes_Å3": {"Cs": 31.6, "Pu": 17.7, "F": 14.2}}, "structure": {"cell": {"a": 14.957, "b": 8.633, "c": 8.646, "beta": 125.17}, "sites": [["Cs", "4i", 0.2501, 0, 0.252], ["Pu", "4i", 0.239, 0, 0.7234], ["Pu", "8j", 0.0086, 0.2399, 0.7491], ["F", "4g", 0, 0.1707, 0], ["F", "4i", 0.1059, 0, 0.3825], ["F", "4i", 0.1111, 0, 0.8329], ["F", "4i", 0.4975, 0, 0.6682], ["F", "8j", 0.1094, 0.2195, 0.6069], ["F", "8j", 0.1639, 0.3292, 0.3303], ["F", "8j", 0.17, 0.3375, 0.0072]], "relaxed_in": "r²SCAN+U (U = 1 eV on Pu)", "starting_structure": "a calculated one from the Alexandria database"}, "ground_state": {"method": "r²SCAN+U", "program": "our DFT code", "energy_above_hull_meV_per_atom": 32, "magnetic_order": "ferromagnetic", "kind_of_order_is_decided_in_this_method": false}, "notes_on_the_results": {"notes": ["The remaining notes are on the crystal's structure and ground state.", "The crystal's relaxation began in space group Fm-3m with 28 atoms in the primitive cell, and didn't keep that symmetry.", "The ground state's moments on plutonium are the spins alone, without the orbital moments that spin–orbit coupling brings. The real moments on plutonium, and their order, may be quite different, or they may vanish.", "The magnetic order is undecided, since the lowest states are too close to rank with confidence."]}, "run_times": {"this_property": ["Our DFT code, r²SCAN+U single point with Bader charges (28 atoms, 120 k-points, spin-polarised): 6.3 min on 16 vCPUs (Intel Xeon)."]}}